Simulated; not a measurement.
{"formula": "TlSe", "space_group": "I4/mcm", "property": "relaxed structure and ground state", "method": {"name": "optB86b-vdW", "program": "VASP 6.6.1", "in_general": "The crystal is relaxed with density functional theory in VASP, a plane-wave PAW code, using optB86b-vdW, a nonlocal van der Waals functional, with spin. DFT starts from a learned potential's guess (PET-MAD or PET-OMat) where that lies near the starting structure, and from the starting structure too where the guess goes far. A few collinear magnetic orders are tried wherever a moment survives, and the relaxation keeps the starting symmetry unless such an order lowers it. All this is at 0 K, for perfectly ordered crystals, without zero-point energy, spin–orbit coupling or a Hubbard U. VASP gives the energies, forces and stresses, and our own optimiser moves the atoms and the cell, with the stress corrected for the finite cutoff."}, "values": {"volume_Å3_per_atom": 28.48, "density_g_per_cm3": 8.26, "formation_energy_eV_per_atom": -0.267, "band_gap_eV": 0.0, "magnetic_order": "none"}, "structure": {"cell": {"a": 8.031, "c": 7.064}, "sites": [["Tl", "4a", 0, 0, 0.25], ["Tl", "4b", 0, 0.5, 0.25], ["Se", "8h", 0.1833, 0.6833, 0]], "relaxed_in": "optB86b-vdW", "starting_structure": "a measured one from the Crystallography Open Database", "before_relaxation": {"space_group": "I4/mcm", "cell": {"a": 8.02, "c": 6.971}, "sites": [["Tl", "4a", 0, 0, 0.25], ["Tl", "4b", 0, 0.5, 0.25], ["Se", "8h", 0.1784, 0.6784, 0]]}}, "measured": ["Measured at an unlisted temperature: a = 8.020 Å and c = 6.971 Å (Bradtmöller et al., Zeitschrift für anorganische und allgemeine Chemie 620, 1073, 1994; COD 1523293). The relaxed volume is 1.6% larger. In the measured cell, the relaxed fractional coordinates put every atom within 0.06 Å of its measured place."], "notes_on_the_results": {"notes": ["Relaxed TlSe: space group I4/mcm, 8 atoms in the primitive cell, 28.48 Å³ per atom, 8.26 g/cm³", "Neighbours: Tl1 has 8 Se at 3.43 Å and 2 Tl at 3.53 Å. Tl2 has 4 Se at 2.73 Å [TlSe₄ tetrahedron, angles 99 to 115°]. Se has 6 Tl (2 at 2.73 and 4 at 3.43 Å, the nearest two 81° apart).", "Formation energy: −0.267 eV per atom, from hcp Tl (space group P6_3/mmc) and trigonal Se (space group P3_121).", "Magnetism: no moments survive from a start with parallel spins.", "Band gap (optB86b-vdW): none, as the valence and conduction bands overlap, by at least 0.20 eV. The density of states at the Fermi level, averaged over about 0.1 eV, is 0.05 per eV per atom."]}, "run_times": {"this_calculation": ["VASP, optB86b-vdW single point (8 atoms, 3×3×3 k-mesh, spin-polarised, light settings): 35 s on 16 vCPUs (AMD EPYC).", "The learned potential PET-OMat, finite-difference Hessian to precondition DFT's relaxation, 2 runs (8 atoms): 10 to 11 s each on 4 vCPUs (AMD EPYC).", "VASP, optB86b-vdW relaxation, 2 runs (8 atoms): 2.1 min (45 k-points, 4 steps) and 2.2 min (5×5×5 k-mesh, 3 steps) on 16 vCPUs.", "VASP, optB86b-vdW single point with band energies (8 atoms, 5×5×5 k-mesh, bands at 255 k-points): 3.5 min on 16 vCPUs (AMD EPYC).", "Together these used 2.3 vCPU-hours."]}}